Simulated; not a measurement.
{"material": "amorphous Sn₇₇Si₂₃ oxide", "family": "amorphous oxide semiconductors", "design": {"base": "Sn", "second": "Si", "second_percent": 23, "third": null, "third_percent": 0, "fourth": null, "fourth_percent": 0}, "nominal_atomic_percent": {"O": 66.67, "Si": 7.67, "Sn": 25.67}, "method": "One cell of this glass, which learned potentials quenched from the melt and DFT then relaxed. One cell's values scatter about the glass's. Springs kept the hot anions from pairing. So fast a quench leaves more disorder than a real glass has, and the composition may really crystallise or unmix. VASP then calculated the cells in r²SCAN+rVV10 at one k-point, without spin. A cell counts as relaxed if no force is over 0.15 eV/Å. A learned potential proposes how the ions follow a strain or a field, and directions in which it slides are pinned. That can leave one cell's modulus a fifth too high. The moduli are Voigt's averages, an upper bound. Neighbours are counted within 1.32 times the cation's usual distance to its three nearest anions, and their means are over the cations. The mean bond length averages each kind of bond's median. The formation energy is from the elements' crystals and molecules, whose runs had their own cutoff and k-meshes, with no correction. The electrons' responses are plain r²SCAN's. ε∞ is from our DFT code, by perturbation theory on a 3×3×3 mesh, with the cells as VASP had relaxed them. The ions' part of κ is VASP's, with Born charges from a finite field at one k-point. The spectrum is VASP's, of independent electrons on a 3×3×3 mesh, with the empty bands raised by HSE06's shift. Tauc's line is fitted where α is 30,000 to 200,000 per cm, and no gap is given where it ends well below the cells' lowest transitions. The index is at 633 nm, from our DFT code's ε∞, with that spectrum's dispersion.", "check_against_measurements": {"summary": "Against measurements on dense films and bulk glasses of oxides and oxynitrides, this method's mean error, and its root-mean-square error in a change, were: density 1% low and 5% (45 cases); Young's modulus 18% low and 21% (29 cases); index 1% high and 3% (34 cases); dielectric constant κ 3% low and 37% (76 cases); Tauc gap 13% low and 23% (31 cases, and 1 with no value). Over amorphous materials of all sorts, they were 1% high and 2% for 50 bond lengths, and 1% high and 13% for 53 coordination numbers. No formation energy or thermal conductivity was compared. Those cases had ε∞ from VASP's finite field at one k-point, so the index and κ with our DFT code's ε∞ haven't been compared with measurements.", "properties": {"density": {"bar": "met", "least_change_taken_as_resolved": "12%"}, "Young's modulus": {"bar": "missed, with an error in a change of 21% (23% among films), against a bar of 11% and 64% for predicting no change", "least_change_taken_as_resolved": "26%"}, "refractive index": {"bar": "missed, with an error in a change of 4.1% among films, against a bar of 3.5% and 19% for predicting no change", "least_change_taken_as_resolved": "7%"}, "dielectric constant κ": {"bar": "missed, with an error in a change of 37% (45% among films), against a bar of 15% and 90% for predicting no change", "least_change_taken_as_resolved": "57%"}, "mean bond length": {"bar": "missed, with an error in a change of 2.7% among films, against a bar of 2% and 22% for predicting no change", "least_change_taken_as_resolved": "4%"}, "mean coordination number": {"bar": "missed, with an error in a change of 13% (15% among films), against a bar of 10% and 69% for predicting no change", "least_change_taken_as_resolved": "17%"}}}, "atoms_in_the_cell": {"O": 66, "Si": 7, "Sn": 26}, "density_g_per_cm3": 5.794, "youngs_modulus_gpa": 125.288, "mean_coordination": 5.515, "mean_bond_length_angstrom": 2.002, "formation_energy_ev_per_atom": -1.968, "static_dielectric_constant": 13.854, "refractive_index": 1.999, "bulk_modulus_gpa": 113.349, "shear_modulus_gpa": 47.61, "electronic_dielectric_constant": 3.845, "hse06_gap_between_levels_at_gamma_ev": 2.778, "failures": [], "structure_from_the_learned_potential": {"cubic_cell_side_angstrom": 10.792, "positions_angstrom": {"O": [[8.122, 3.078, 2.961], [1.407, 9.471, 5.607], [10.268, 0.783, 4.163], [8.8, 9.541, 5.818], [8.67, 3.135, 8.646], [6.479, 4.94, 7.215], [2.876, 8.703, 3.156], [1.93, 0.781, 3.124], [7.381, 8.012, 0.568], [6.477, 7.318, 5.724], [3.336, 7.35, 6.861], [10.278, 7.553, 1.283], [2.571, 0.992, 8.667], [9.295, 6.854, 5.189], [9.313, 5.365, 7.293], [4.193, 8.667, 5.06], [4.417, 10.396, 2.084], [0.819, 6.766, 6.583], [0.67, 7.546, 3.667], [4.148, 2.443, 6.336], [2.048, 8.84, 0.164], [4.207, 0.304, 4.294], [4.123, 10.553, 7.054], [1.957, 6.272, 1.675], [4.638, 7.782, 0.684], [2.835, 1.075, 0.604], [7.141, 1.941, 6.131], [8.628, 5.06, 10.647], [7.479, 10.438, 1.318], [4.985, 10.538, 10.28], [1.216, 1.549, 6.359], [5.642, 2.331, 3.365], [2.202, 3.707, 1.438], [9.142, 9.882, 9.924], [3.173, 6.361, 9.691], [5.077, 2.324, 9.151], [5.797, 8.817, 3.172], [3.249, 3.338, 3.66], [0.065, 3.991, 0.04], [9.164, 0.456, 7.623], [8.512, 2.147, 0.617], [2.397, 3.507, 9.823], [1.758, 9.326, 8.466], [7.598, 4.818, 4.983], [0.674, 6.104, 9.404], [7.097, 0.793, 9.399], [0.034, 2.081, 1.924], [5.197, 5.071, 4.839], [3.231, 4.594, 7.404], [8.579, 8.456, 3.042], [6.669, 8.651, 8.221], [7.551, 0.329, 3.951], [9.661, 7.835, 7.814], [0.517, 3.622, 7.816], [1.233, 3.89, 5.225], [5.708, 4.942, 1.621], [0.001, 10.137, 1.935], [2.703, 5.867, 4.43], [6.302, 10.004, 5.943], [5.811, 6.206, 9.752], [9.638, 2.739, 5.927], [10.52, 4.873, 2.845], [4.226, 8.459, 8.979], [8.11, 5.639, 2.359], [0.144, 1.238, 9.821], [5.748, 1.79, 0.868]], "Si": [[9.955, 6.775, 6.638], [4.273, 9.514, 3.602], [0.355, 0.732, 2.85], [5.744, 1.245, 10.118], [0.462, 2.971, 6.346], [6.416, 5.703, 5.79], [4.573, 7.203, 9.965]], "Sn": [[7.232, 1.427, 2.216], [3.718, 1.546, 2.596], [7.352, 9.022, 4.499], [8.452, 9.373, 7.964], [9.648, 6.742, 3.219], [1.266, 2.245, 0.246], [5.355, 0.956, 5.807], [1.942, 5.21, 0.005], [1.355, 8.295, 1.891], [9.081, 9.157, 1.034], [1.714, 4.674, 3.132], [2.074, 10.687, 6.951], [5.819, 9.304, 1.073], [3.421, 2.83, 8.284], [1.908, 7.299, 8.266], [6.469, 4.27, 3.302], [8.999, 1.248, 9.576], [7.006, 6.027, 0.552], [8.007, 3.685, 6.811], [8.877, 0.784, 5.54], [2.267, 7.773, 5.045], [10.031, 4.622, 9.053], [9.348, 3.815, 1.487], [5.046, 8.669, 7.002], [3.393, 4.223, 5.491], [2.972, 10.252, 9.99]]}}, "structure_relaxed_by_dft": {"cubic_cell_side_angstrom": 10.754, "positions_angstrom": {"O": [[8.1, 3.096, 2.928], [1.384, 9.435, 5.601], [10.231, 0.782, 4.134], [8.779, 9.504, 5.803], [8.628, 3.133, 8.648], [6.415, 4.911, 7.217], [2.852, 8.67, 3.141], [1.947, 0.791, 3.102], [7.363, 7.973, 0.546], [6.457, 7.294, 5.719], [3.324, 7.317, 6.842], [10.232, 7.509, 1.26], [2.577, 1.005, 8.637], [9.221, 6.849, 5.174], [9.239, 5.364, 7.283], [4.168, 8.627, 5.042], [4.397, 10.337, 2.058], [0.803, 6.73, 6.553], [0.651, 7.498, 3.66], [4.155, 2.456, 6.301], [2.068, 8.788, 0.163], [4.212, 0.296, 4.257], [4.111, 10.522, 7.02], [1.943, 6.245, 1.666], [4.648, 7.701, 0.705], [2.857, 1.066, 0.592], [7.117, 1.918, 6.141], [8.605, 5.026, 10.693], [7.449, 10.401, 1.316], [4.984, 10.5, 10.231], [1.211, 1.568, 6.329], [5.64, 2.331, 3.392], [2.198, 3.689, 1.434], [9.117, 9.84, 9.886], [3.167, 6.318, 9.651], [5.074, 2.362, 9.139], [5.786, 8.772, 3.161], [3.247, 3.329, 3.635], [0.079, 3.953, 0.012], [9.162, 0.455, 7.592], [8.491, 2.087, 0.619], [2.416, 3.507, 9.775], [1.738, 9.298, 8.433], [7.571, 4.773, 5.005], [0.653, 6.107, 9.398], [7.076, 0.798, 9.349], [0.051, 2.078, 1.903], [5.18, 5.085, 4.804], [3.202, 4.606, 7.361], [8.584, 8.479, 3.028], [6.642, 8.618, 8.206], [7.531, 0.336, 3.946], [9.638, 7.812, 7.809], [0.498, 3.646, 7.79], [1.207, 3.898, 5.179], [5.665, 4.829, 1.569], [0.021, 10.101, 1.908], [2.697, 5.859, 4.393], [6.28, 9.966, 5.918], [5.809, 6.167, 9.702], [9.59, 2.744, 5.908], [10.448, 4.86, 2.803], [4.212, 8.431, 8.96], [7.931, 5.744, 2.46], [0.166, 1.205, 9.784], [5.711, 1.776, 0.889]], "Si": [[9.902, 6.758, 6.615], [4.258, 9.464, 3.581], [0.373, 0.724, 2.832], [5.729, 1.252, 10.083], [0.448, 2.989, 6.32], [6.388, 5.68, 5.793], [4.565, 7.158, 9.929]], "Sn": [[7.204, 1.421, 2.228], [3.735, 1.546, 2.562], [7.336, 8.976, 4.489], [8.422, 9.34, 7.943], [9.582, 6.724, 3.204], [1.303, 2.227, 0.213], [5.347, 0.961, 5.758], [1.937, 5.188, 0.003], [1.336, 8.255, 1.88], [9.045, 9.124, 1.027], [1.689, 4.657, 3.121], [2.063, 10.667, 6.925], [5.805, 9.256, 1.061], [3.434, 2.84, 8.236], [1.888, 7.274, 8.237], [6.455, 4.291, 3.287], [8.984, 1.231, 9.537], [6.954, 5.992, 0.574], [7.953, 3.662, 6.814], [8.859, 0.784, 5.527], [2.244, 7.741, 5.028], [9.975, 4.634, 9.035], [9.37, 3.717, 1.468], [5.031, 8.638, 6.974], [3.389, 4.227, 5.453], [2.981, 10.204, 9.942]]}}, "run_times": ["r²SCAN response to a field in our DFT code, 4 runs (99 to 102 atoms): 28 to 37 s each on one H100."]}